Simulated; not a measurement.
{"molecule": "SiCl3(NHtBu)", "what": "The cross section and rate for the ionisation of (tert-butylamino)trichlorosilane by electrons, with its polarisability, in the gas", "formula": "C4H10Cl3NSi", "ligands": {"NHtBu": "tert-butylamido"}, "about": "Each species is calculated as one molecule in vacuum, in its lowest form found. Molecules are chosen to fill series, and some have never been made.", "series": ["The ions of MCl3(NHtBu), in the gas", "The ions of Si(NHtBu)X3, in the gas", "The ions of SiCl3X, in the gas", "The ions of SiClₙ(NHtBu), in the gas"], "method": {"structure": "The lowest form found of the neutral, a singlet, from starts that the learned potential OrbMol-v2 proposed. It was relaxed in ωB97X-D3(BJ), in PySCF.", "cross_section": "The binary-encounter-Bethe (BEB) model of Kim and Rudd (Phys. Rev. A 50, 3954), a formula with no fitted constant, on the binding and kinetic energies of Hartree–Fock orbitals from PySCF 2.15.1. Those are in def2-TZVP. The level with the largest share (98%) of the orbital that ωB97X-D3(BJ)'s ion lacks is moved to ωB97M-V's vertical ionisation energy, as is any that lies above that, and the others keep Hartree–Fock's energies, which are often too deep. The rates depend strongly on those levels, so they're rougher than the peak. It's the total over all the ions that a collision gives, but leaves out excitation followed by autoionisation. Orbitals of like energies are listed together. Atoms beyond Ne have that basis uncontracted, and SBKJC core potentials, after Huo and Kim (Chem. Phys. Lett. 319, 576). Ionisation from those cores is left out.", "on_G₀W₀'s_levels": "The same sum, on ωB97X-D3(BJ)'s orbitals in that basis, with their binding energies from PySCF's G₀W₀ (density-fitted, by analytic continuation), and with no level moved. Each estimates a band of the photoelectron spectrum, without spin–orbit coupling, though beyond about 20 eV a real band often breaks up into satellites. Levels that DFT puts deeper than 40 eV only keep DFT's energies, and are marked so. A level's make-up is Löwdin's, in the free atoms' orbitals.", "dipole_and_polarisability": "ωB97M-V without its VV10 term, in PySCF, with all electrons in x2c-TZVPPall and diffuse functions. The polarisability is the electronic part alone, from the dipole in small static fields."}, "checks_against_measurements": ["On 13 measured peak cross sections of main-group molecules (etchants, CO2 and halides of Si, Ga, Ge and Sn), BEB on Hartree–Fock's levels is off by a mean of 1.54 Å² (20.6%), and it misses the limits that were set beforehand (20% in values, 50% in their differences, and 85% of those with the right sign). Its mean signed error is -9.8%, and its largest is 3.71 Å². Its differences between related molecules are 38% off, and 10 of the 11 that are clearly not zero have the right sign. On those 13, BEB on G₀W₀'s levels is off by 22.7%, and misses the limits too. On 7 more (alcohols, oxides of nitrogen and C2H2), which are too few to judge, the two are off by 12.5% and 20.6%, or 16.1% and 19.5% with a rough value for SiMe4.", "The rates, and the cross sections away from the peak, aren't checked.", "On 240 measured photoelectron bands up to 20 eV, of 50 small closed-shell molecules with no metal (matched in order), G₀W₀ is off by a mean of 0.24 eV (1.6%) and at most 1.0 eV, which passes the limit of 3% that was set beforehand. On 58 measured first bands of closed shells, many with heavy atoms, G₀W₀ is off by a mean of 0.15 eV (1.3%) and at most 0.5 eV, which passes the limit of 3% that was set beforehand. Radicals' aren't checked.", "On 16 measured polarisabilities (of hydrides, halides, three metallocenes and OsO4), ωB97M-V is off by a mean of 0.31 Å³ (3.6%), which passes the limit of 6% that was set beforehand, as do its trends. It had no case like this one, so this counts as unchecked."], "vertical_ionisation_energy_eV": {"ωB97M-V": 9.46, "PBE0-D3(BJ)": 9.23, "r²SCAN-D4": 9.05, "B2GP-PLYP-D3(BJ)": 9.46, "CCSD(T)": 9.55}, "Hartree–Fock_orbitals_[binding_eV,kinetic_eV,electrons]": [[10.9, 41.8, 2, "moved to the ionisation energy"], [12.3, 25.1, 2], [12.7, 26.7, 4], [12.9, 30.5, 2], [13.5, 27.5, 8], [14.4, 28.8, 4], [14.8, 29.2, 2], [15.0, 25.9, 2], [15.5, 23.1, 4], [16.0, 26.9, 2], [17.1, 26.1, 4], [18.0, 28.6, 2], [19.5, 26.8, 2], [21.3, 35.7, 2], [25.7, 34.6, 4], [28.6, 39.5, 2], [29.8, 14.9, 4], [30.9, 15.0, 2], [33.1, 42.0, 2], [305.9, 435.9, 8], [423.4, 601.8, 2]], "BEB_cross_section_Å²": {"10 eV": 0.0674, "12 eV": 0.331, "15 eV": 1.99, "20 eV": 7.28, "30 eV": 15.2, "50 eV": 22.0, "70 eV": 23.5, "100 eV": 22.9, "200 eV": 18.1, "500 eV": 10.5, "1000 eV": 6.35}, "its_peak": {"eV": 75, "Å²": 23.5}, "BEB_rate_coefficient_for_Maxwellian_electrons_m³_per_s": {"kT = 2 eV": {"value": 3.3e-16, "with_the_methods'_highest_and_lowest_ionisation_energies": [3.2e-16, 3.7e-16]}, "kT = 3 eV": {"value": 3.2e-15, "with_the_methods'_highest_and_lowest_ionisation_energies": [3.2e-15, 3.4e-15]}, "kT = 5 eV": {"value": 2.5e-14, "with_the_methods'_highest_and_lowest_ionisation_energies": [2.5e-14, 2.6e-14]}, "kT = 10 eV": {"value": 1.5e-13, "with_the_methods'_highest_and_lowest_ionisation_energies": [1.5e-13, 1.5e-13]}}, "on_G₀W₀'s_levels": {"G₀W₀_levels_[binding_eV,kinetic_eV,electrons,make-up]": [[9.8, 42.8, 2, "65% N 2p"], [11.6, 25.4, 2, "99% Cl 3p"], [11.8, 28.9, 2, "69% Cl 3p, 20% C 2p"], [12.0, 25.6, 2, "91% Cl 3p"], [12.1, 30.9, 2, "56% Cl 3p, 26% C 2p"], [12.6, 26.9, 6, "68% Cl 3p"], [12.6, 31.3, 2, "46% C 2p, 25% Cl 3p"], [13.6, 29.0, 4, "44% C 2p, 30% H 1s"], [13.9, 30.4, 2, "47% C 2p, 33% H 1s"], [14.2, 26.8, 2, "49% C 2p, 29% H 1s"], [14.5, 23.1, 4, "62% Cl 3p"], [15.0, 26.8, 2, "45% C 2p, 23% H 1s"], [15.8, 26.8, 4, "46% C 2p"], [16.6, 29.3, 2, "47% C 2p"], [17.9, 26.9, 2, "31% N 2p, 22% Cl 3p"], [19.2, 35.7, 2, "25% N 2p, 20% C 2s"], [22.7, 35.4, 4, "46% C 2s, 32% H 1s"], [24.8, 40.6, 2, "37% C 2s"], [25.2, 15.0, 4, "85% Cl 3s"], [26.2, 16.3, 2, "66% Cl 3s"], [28.3, 41.0, 2, "38% N 2s, 23% C 2s"], [279.9, 435.5, 8, "99% C 1s", "DFT's"], [392.2, 601.3, 2, "100% N 1s", "DFT's"]], "BEB_cross_section_Å²": {"10 eV": 0.0256, "12 eV": 0.326, "15 eV": 2.96, "20 eV": 9.19, "30 eV": 18.0, "50 eV": 25.1, "70 eV": 26.5, "100 eV": 25.5, "200 eV": 19.9, "500 eV": 11.5, "1000 eV": 6.92}, "its_peak": {"eV": 72, "Å²": 26.5}, "BEB_rate_coefficient_for_Maxwellian_electrons_m³_per_s": {"kT = 2 eV": 4.2e-16, "kT = 3 eV": 4.2e-15, "kT = 5 eV": 3.1e-14, "kT = 10 eV": 1.8e-13}, "agreement": "Its first level, at 9.77 eV, is 3% above ωB97M-V's vertical ionisation energy. Its peak is 13% above that on Hartree–Fock's levels, and its rate at kT = 3 eV is 30% above theirs."}, "in_ωB97M-V": {"dipole_moment_D": 2.87, "mean_polarisability_Å³": 18.0}, "atoms_in_ωB97X-D3(BJ)_Å": "Si 0.000 0.000 0.000; Cl 0.163 -1.807 0.937; Cl -1.616 -0.172 -1.226; Cl -0.418 1.416 1.401; C 2.896 0.836 -2.663; C 2.287 -0.207 -1.719; C 3.397 -0.928 -0.941; C 1.468 -1.217 -2.527; N 1.402 0.505 -0.775; H 2.105 1.360 -3.222; H 3.579 0.359 -3.383; H 3.474 1.585 -2.097; H 4.091 -1.440 -1.627; H 2.966 -1.675 -0.257; H 3.977 -0.209 -0.340; H 0.678 -0.714 -3.103; H 2.124 -1.752 -3.229; H 0.999 -1.970 -1.875; H 1.827 1.328 -0.372", "run_times": ["ωB97X-D3(BJ) relaxations of a neutral species, with its vibrations, and its single points in four functionals and with spin–orbit coupling, and its ions at that structure, its Hartree–Fock orbitals and its dipole in small fields, in PySCF (19 atoms): 1,477 s on 8 vCPUs (AMD EPYC).", "ωB97X-D3(BJ) single points of a neutral and its cation, with the neutral's Hartree–Fock orbitals and G0W0 levels, in PySCF (19 atoms): 188 s on 8 vCPUs (AMD EPYC)."]}